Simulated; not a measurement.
{"formula": "Ti5Si3", "space_group": "I4/mcm", "property": "phonon-limited electrical resistivity", "method": {"name": "An attempt at harmonic phonons and their coupling to each spin's electrons by linear response in PBEsol, without spin–orbit coupling", "program": "dft", "known_error": "It leaves out magnons and disorder of the spins, and in our tests it gave 0.24 to 0.79 times the measured resistivities of seven magnets that are ordered at 300 K, and Fe's current a polarisation of 21%, against 77% measured in a film (arXiv:2412.20531)."}, "notes": ["It's in PBEsol since we don't run r²SCAN's linear response on magnets."], "caution": "The crystal's structure or ground state is in some doubt; see the notes after the results.", "structure": {"cell": {"a": 6.545, "c": 11.481}, "sites": [["Ti", "4c", 0, 0, 0], ["Ti", "16l", 0.1666, 0.6666, 0.1505], ["Si", "4a", 0, 0, 0.25], ["Si", "8h", 0.3706, 0.8706, 0]], "relaxed_in": "r²SCAN", "starting_structure": "a calculated one from the Alexandria database"}, "values": {"resistivity_300K_microohm_cm": null}, "ground_state": {"method": "r²SCAN", "program": "dft", "energy_above_hull_meV_per_atom": 47, "magnetic_order": "antiferromagnetic"}, "notes_on_the_results": {"notes": ["No value is given. PBEsol loses its moments, so the response would be of another state than the ground state's. Either state may be the real one.", "The remaining notes are on the crystal's structure and ground state.", "The crystal lies 47 meV per atom above another structure of this formula, a measured one (COD 1541130) in space group P6_3/mcm.", "DFT often gives a metal weak moments that the real one lacks, so this one's may not be real."]}, "run_times": {"this_property": ["PBEsol single point (32 atoms, 18 k-points, spin-polarised): 35 s on 4 vCPUs (Intel Xeon).", "PBEsol single point, 2 runs (32 atoms, 192 k-points): 10 s and 22 s (spin-polarised) on 16 vCPUs (AMD EPYC).", "PBEsol relaxation (32 atoms, 72 k-points, 6 steps): 11 s on 16 vCPUs (AMD EPYC).", "Together these used 14 vCPU-minutes."]}}